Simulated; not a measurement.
{"formula": "KC3O4N3", "space_group": "C2/m", "property": "point defect", "of": {"defect": "N vacancy", "site": ["N", "8j", 0.1105, 0.2586, 0.7871]}, "method": {"name": "DD-RSH-CAM supercell at one k-point, with the atoms held where r²SCAN left them after a search in PBEsol, and corrected for its size", "program": "VASP 6.6.1, with our DFT code for the band gap and the permittivities, our DFT code for the step to the valence-band top, and pydefect 0.10.1 for the correction", "known_error": "Seven anion vacancies' levels were 0.2 eV from measured ones on average. Any check of this hybrid's levels against measurement, here or in the notes, used r²SCAN's step from the supercell's highest filled level to the valence-band top. None was repeated with the hybrid's own step, which is used here. That step is calculated in our DFT code, and is taken to be the same in VASP."}, "notes": ["Only the nearest neighbours are listed, so longer bonds may be left out.", "In our tests on nine oxides of Zn, Cd or main-group metals, DD-RSH-CAM's gap was always wider than the measured one, by 0.7 eV on average. So this gap may be too wide, and levels may lie nearer one edge or both than is given.", "The remaining notes are on the crystal's structure and ground state.", "The gap in r²SCAN is typically 20 to 30% too narrow, by our tests."], "caution": "Some of these results are doubtful; see the notes after them.", "values": {"host_band_gap_eV": 2.63, "stable_charges": [1, 0, -1], "transition_levels": [{"charges": "+1/0", "above_valence_band_eV": 0.24, "below_conduction_band_eV": 2.39}, {"charges": "0/-1", "above_valence_band_eV": 2.12, "below_conduction_band_eV": 0.51}]}, "structure": {"cell": {"a": 11.751, "b": 9.658, "c": 5.267, "beta": 112.05}, "sites": [["K", "4i", 0.1654, 0, 0.3703], ["C", "4g", 0, 0.4262, 0], ["C", "8j", 0.081, 0.3893, 0.8661], ["O", "8j", 0.0534, 0.1553, 0.8117], ["O", "8j", 0.1917, 0.2518, 0.6901], ["N", "4i", 0.3708, 0, 0.2082], ["N", "8j", 0.1105, 0.2586, 0.7871]], "relaxed_in": "r²SCAN", "starting_structure": "a measured one from the Crystallography Open Database"}, "ground_state": {"method": "r²SCAN", "program": "our DFT code", "energy_above_hull_meV_per_atom": 700, "magnetic_order": "none"}, "notes_on_the_results": {"notes": ["Charges from +3 to −1 were calculated, in a supercell of 66 atoms whose images lie 9.7 Å apart. There, at one mean-value k-point, away from Γ, VASP relaxed 15 defect structures with PBEsol, and then, with r²SCAN, the best at each charge that the defect held. A relaxation stops, often at its first step in the second functional, once it is predicted to gain under 4 meV more in the first or 8 meV in the second, and that gain is counted. One that runs out of steps may have up to 50 meV left. The size correction (after Kumagai and Oba) uses a static permittivity of 4.1 to 9.9 by axis. Of two sites it is on the one that is lowest at a charge of +1, by 2.17 eV in PBEsol. Its other charges were started only there, and on another site its levels may differ.", "VASP then ran DD-RSH-CAM on three of the defect's structures and on the perfect cell, with the atoms held. Those are the states that were stable in r²SCAN or might become so, and the hybrid hasn't tested any other charge. The valence-band top is the perfect cell's highest level, moved by DD-RSH-CAM's own step from its k-point to the true top, and the gap of 2.6 eV is DD-RSH-CAM's by our DFT code. The step from the perfect cell's highest filled level to the valence-band top is 0.46 eV, by two DD-RSH-CAM runs in our DFT code on r²SCAN's structures: the perfect supercell at its one k-point, and the crystal's own cell on a k-mesh. Having only one k-point shifts that level, usually downwards through the exact exchange, and counting the step from it cancels that error. DD-RSH-CAM's share of exact exchange falls from 100% at short range to 28% at long range, which is the inverse of the crystal's electronic permittivity, and is half way between at 0.4 Å.", "As the Fermi level rises through the gap, the defect's charge goes from +1 to 0, then −1. (+1/0) lies 0.24 eV above the valence-band top and 2.39 eV below the conduction-band bottom. (0/−1) lies 2.12 eV above the valence-band top and 0.51 eV below the conduction-band bottom.", "Counting from the valence-band top, the study from r²SCAN's energies, in HSE06's gap of 1.6 eV, has (0/−1) at 1.26 eV. That puts (0/−1) 0.35 eV below HSE06's conduction-band bottom.", "At a charge of +1, one O atom nearby moves 1.3 Å, into the empty site, and then has 1 C at 1.31 Å and 1 O at 1.35 Å. At a charge of 0, with one unpaired electron and 63% of the atoms' spin on two O, one O atom nearby moves 1.3 Å, into the empty site, and then has 1 C at 1.34 Å and 1 O at 1.37 Å. At a charge of −1, one O atom nearby moves 1.2 Å, into the empty site, and then has 1 C at 1.34 Å and 1 O at 1.42 Å.", "At a charge of +1, DD-RSH-CAM leaves a force of 2.5 eV/Å, net of any in the perfect cell, on an atom, so that state might gain up to some tenths of an eV by relaxing."]}, "run_times": {"this_property": ["Our DFT code, r²SCAN DFPT permittivity and Born charges with their ground state (22 atoms, 90 k-points, further k-points of its own for the field's response): 1.8 min on 16 vCPUs (Intel Xeon).", "Our DFT code, RPA@r²SCAN dielectric matrix at one q-point with its ground state (22 atoms, 2 k-points, 1,156 empty bands, 150 eV screening cutoff): 32 s on 16 vCPUs (Intel Xeon).", "Our DFT code, DD-RSH-CAM single point (22 atoms, 75 k-points): 4.5 min on 16 vCPUs (AMD EPYC).", "Our DFT code, DD-RSH-CAM's screened stand-in single point with band energies (22 atoms, 75 k-points, bands at 4 k-points): 6.0 min on 16 vCPUs (Intel Xeon).", "Our DFT code, r²SCAN single point (22 atoms, 36 k-points): 13 s on 4 vCPUs (Intel Xeon).", "Our DFT code, HSE06 single point with band energies (22 atoms, 75 k-points, bands at 4 k-points): 3.3 min on 16 vCPUs (AMD EPYC).", "Our DFT code, r²SCAN single point with band energies (22 atoms, 75 k-points, bands at 4 k-points): 16 s on 4 vCPUs (Intel Xeon).", "Our DFT code, r²SCAN DFPT Γ-point phonons, permittivity and Born charges with their ground state (22 atoms, 90 k-points, further k-points of its own for the field's response): 1.7 min on 16 vCPUs (AMD EPYC).", "pydefect, finite-size charge corrections, 16 runs: 2 to 4 s each on 4 vCPUs, summing to 38 s.", "Our DFT code, DD-RSH-CAM single point of the perfect supercell for the step to the valence-band top (66 atoms, 1 k-point): 38 s on 16 vCPUs (Intel Xeon).", "Our DFT code, DD-RSH-CAM single point with band edges for the step to the valence-band top (22 atoms, 80 k-points): 95 s on 16 vCPUs (Intel Xeon).", "Its runs, timed or not, include those on the perfect crystal, and the semilocal search for the defect's structures."]}}